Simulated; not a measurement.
{"formula": "Mg3Mn4S8", "space_group": "C2/m", "property": "orbital make-up of the electronic states", "method": {"name": "r²SCAN, with Löwdin's projections of the states", "program": "our DFT code", "known_error": "In our tests on 61 crystals, our DFT code and VASP agreed within 0.05 eV on a centre and 1 point on a share nine times in ten, but another choice of orbitals often changes a share by 10 to 60% of itself, and typically moves a centre by 0.1 eV, or by 0.3 for an early metal's d and 0.7 for a metal's p."}, "notes": ["Our DFT code projects the states on free atoms' orbitals, made orthogonal by Löwdin's method, and our own script averages over energy, so counts and shares are approximate.", "A shell's centre is the mean energy of the middle 80% of its filled states, over all its element's atoms, and its marks are the means around their 10% and 90% points. Its count includes its share of the bonds, so a formally empty shell has one too.", "Energies are from the Fermi level, and states are counted down to −12 eV, or −17 for S 3p. A shell may have gaps between its marks, so its centre is a mean and needn't be a level. Weight in a distant band can pull a mark far out, and the centre too.", "Densities of states are of both spins, and are converged to about 5%, except beside narrow peaks and in dips. Those at the Fermi level are averaged over about 0.1 eV, so beside a steep edge they take in its tail.", "The rest of the states lies in shells that aren't named, such as most elements' outer s, or in no orbital, as between the atoms. Most metals' empty p shells aren't projected on, so their neighbours' counts and shares take in part of that weight.", "The remaining notes are on the crystal's structure and ground state.", "Without a U, r²SCAN can turn an insulating sulfide or selenide with moments into a metal, as r²SCAN did GaV₄S₈ in our tests, though most such metals had no gap in HSE06 either.", "r²SCAN can give a metal moments that are too large, or that the real one lacks, and can choose the wrong order."], "caution": "The crystal's structure or ground state is in some doubt; see the notes after the results.", "structure": {"cell": {"a": 10.265, "b": 10.258, "c": 7.263, "beta": 134.92}, "sites": [["Mg", "2a", 0, 0, 0], ["Mg", "4e", 0.25, 0.25, 0], ["Mn", "2b", 0, 0.5, 0], ["Mn", "2d", 0, 0.5, 0.5], ["Mn", "4f", 0.25, 0.25, 0.5], ["S", "4g", 0, 0.2501, 0], ["S", "4h", 0, 0.2603, 0.5], ["S", "4i", 0.2609, 0, 0.4998], ["S", "4i", 0.2678, 0, 0.0342]], "relaxed_in": "r²SCAN", "starting_structure": "a calculated one from the Alexandria database"}, "values": {"filled_shells": {"Mn 3d": {"electrons_per_atom": 5.2, "centre_eV": -3.55, "lower_mark_eV": -5.1, "upper_mark_eV": -1.7}, "S 3p": {"electrons_per_atom": 5.1, "centre_eV": -3.52, "lower_mark_eV": -5.6, "upper_mark_eV": -1.5}}, "states_at_the_fermi_level_per_eV_per_atom": 0.17, "mean_states_per_eV_per_atom_in_ranges_from_the_fermi_level": {"−1.5 to 0 eV": 0.24, "−0.3 to 0 eV": 0.14, "0 to 0.3 eV": 0.17, "0 to 1.5 eV": 0.19}, "shares_at_the_fermi_level_percent": {"S 3p": 63, "Mn 3d": 33, "the rest": 4}, "states_at_the_fermi_level_per_eV_per_atom_of_its_element": {"Mn 3d": 0.21, "S 3p": 0.2}}, "ground_state": {"method": "r²SCAN", "program": "our DFT code", "energy_above_hull_meV_per_atom": 34, "magnetic_order": "ferrimagnetic", "kind_of_order_is_decided_in_this_method": false}, "notes_on_the_results": {"notes": ["Within 1.5 eV of the Fermi level the density of states, per eV and atom and averaged over about 0.1 eV, is highest (0.48) at the upper end of that range. Within 1.5 eV of the Fermi level it is lowest (0.051) at +0.85 eV.", "The remaining notes are on the crystal's structure and ground state.", "The magnetic order is undecided, since the lowest states are too close to rank with confidence."]}, "run_times": {"this_property": ["Our DFT code, r²SCAN single point with density of states (15 atoms, 252 k-points, 1,573-point k-mesh for the density of states, spin-polarised): 2.1 min on 16 vCPUs (AMD EPYC)."]}}